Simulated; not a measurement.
{"formula": "Ho2MgGe2", "space_group": "P4/mbm", "property": "optical response and colour of a metal", "method": {"name": "r²SCAN", "program": "our DFT code", "known_error": "In our tests on 21 metals, its reflectance near 633 nm missed the measured one by 4 percentage points in the median, but by 19 to 28 in copper, TiN and AuAl₂, and in an earlier test by 38 in VN."}, "notes": ["The spectrum is that of independent particles, without local fields or spin–orbit coupling. The free electrons' damping isn't calculated, but taken as 0.1 eV. The transitions between bands are smeared by 0.1 eV, and their lifetimes, which would smooth peaks and dips, are left out.", "A reflectance is a flat surface's at normal incidence, and the colour is that of its mirror reflection in daylight. They and ε are means over polarisations. The film is free-standing and has that mean ε, and the sunlight is AM1.5G. The sphere is far smaller than the wavelength, and a value for a range is a mean over photon energy.", "The 4f electrons of Ho are held in the core, so every transition from or to them is missing.", "The lowest plasmon is taken as the first energy at which ε₁ rises through zero with an ε₂ under 2, or under 5 if that zero is sharp. The strongest peak of energy loss can lie far higher. Over 8 eV ε₁ often grazes zero, so the plasmon can be many eV wide, and another zero could have counted. Its energy hasn't been tested against measurement.", "The remaining notes are on the crystal's structure and ground state.", "Ho is calculated as trivalent, with its 4f electrons held in the core, so their moment and levels are left out. Its PAW file is pslibrary's, regenerated with an added f projector that was set by agreement with VASP."], "values": {"unscreened_plasma_energy_of_free_electrons_eV": 2.77, "least_unscreened_plasma_energy_over_polarisations_eV": 2.42, "polarisation_of_plasmon_and_onset": "along c", "lowest_plasmon_eV": 15.02, "interband_onset_eV": null, "reflectance_percent": {"450 nm": 48, "550 nm": 49, "633 nm": 47, "650 nm": 46}, "permittivity_at_633_nm": {"ε1": 12, "ε2": 18}, "interband_ε2": {"0.5 eV": 16, "0.75 eV": 20, "1 eV": 17, "1.25 eV": 14, "1.5 eV": 15, "2 eV": 19, "3 eV": 15, "5 eV": 9.0}, "colour_CIELAB": {"L*": 75, "a*": -2, "b*": 1, "C*": 2}, "sunlight_absorbed_by_an_opaque_piece_percent": 53, "daylight_through_a_10_nm_film_percent": 22, "width_of_hyperbolic_range_eV": 0.0, "absorption_of_a_small_sphere_in_water_um2_per_um3": {"400 to 700 nm": 11, "700 to 1350 nm": 5.0}, "mean_interband_ε2_from_800_to_2500_nm": 17}, "structure": {"cell": {"a": 7.206, "c": 4.207}, "sites": [["Ho", "4g", 0.1776, 0.6776, 0], ["Mg", "2b", 0, 0, 0.5], ["Ge", "4h", 0.3767, 0.8767, 0.5]], "relaxed_in": "r²SCAN", "starting_structure": "a calculated one from the Materials Project"}, "ground_state": {"method": "r²SCAN", "program": "our DFT code", "energy_above_hull_meV_per_atom": 0, "magnetic_order_without_4f_moments": "none"}, "notes_on_the_results": {"notes": ["The free electrons' plasma energy is 2.77 eV (2.4 across c and 3.4 along c). The plasmon is given for light polarised along c, where the crystal conducts best. That polarisation's ε₁ first rises through zero at 0.75 eV, but with an ε₂ of 16 that is too damped to count as a plasmon. The lowest zero that is sharp, or has little loss, is the plasmon at 15.02 eV.", "Up to 8 eV, the mean ε₂ of the transitions between bands has local peaks of 20 at 0.8 eV and 21 at 2.3 eV. For light polarised along c, the ε₂ of the transitions between bands is already over 1 at 0.3 eV, the lowest energy that is looked at, so no onset is given. A clear window, in which it stays under 1 just above the plasmon, is looked for only where the plasmon lies under 5 eV.", "At 633 nm, depending on the polarisation, it reflects 49% across c and 42% along c, a contrast of 7 points.", "The absorption of a small sphere of it in water has no strong, clear peak between 0.5 and 5 eV, but rises to 60 μm² per μm³ by 5 eV. The sphere's plasmon needs ε₁ near −3.5 and a small ε₂.", "From 3.36 eV to 4.13 eV, ε₁ is negative for one polarisation and positive for another, and that is the widest of several such stretches. But to count as hyperbolic it has to be larger in size than ε₂ in both, and no such range is 0.05 eV wide. Within that stretch it comes nearest at 3.99 eV, where ε is −2.2 + 14i across c and 2.8 + 18i along c."]}, "run_times": {"this_property": ["Our DFT code, r²SCAN single point with independent-particle optics (10 atoms, 252 k-points, 82 empty bands): 19 min on 4 vCPUs (AMD EPYC)."]}}